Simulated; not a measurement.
{"formula": "Ba2Zn3", "space_group": "Immm", "property": "relaxed structure and formation energy", "method": {"name": "r²SCAN", "program": "dft", "known_error": "On alloys and other crystals with few anions or none in our tests, it missed measured formation enthalpies by 0.05 eV per atom and volumes by 1.5% on average. Its competing phases and elements may have used any of our builds. Put on one zero, their energies agreed within 0.13 meV per atom in nine of ten, but about one magnetic run in fifty ended in another state."}, "notes": ["A learned potential took the relaxation's first steps, and DFT finished it. No distortion of lower symmetry was looked for, except any that an order of spins or orbitals brings, so the crystal may be unstable against one.", "The hull is built from a list of measured and predicted phases of these elements, in the same method. Most of those were relaxed by a learned potential and then loosely by DFT, which in a few left the potential's cell as it was.", "The states at the Fermi level are averaged over about 0.1 eV.", "A label such as Zn1 counts that element's sites, in the structure's order.", "The formation energy is relative to bcc Ba and hcp Zn.", "Our list of phases has no other structure of this formula, so none was compared."], "structure": {"cell": {"a": 4.5, "b": 6.298, "c": 10.504}, "sites": [["Ba", "4i", 0, 0, 0.3243], ["Zn", "2b", 0, 0.5, 0.5], ["Zn", "4g", 0, 0.1996, 0]], "relaxed_in": "r²SCAN", "before_relaxation": {"source": "a calculated one from the Alexandria database", "space_group": "Immm", "cell": {"a": 4.472, "b": 6.513, "c": 10.544}, "sites": [["Ba", "4i", 0, 0, 0.3206], ["Zn", "2b", 0, 0.5, 0.5], ["Zn", "4g", 0, 0.2057, 0]]}}, "values": {"formation_energy_eV_per_atom": -0.215, "energy_above_hull_meV_per_atom": 0, "cohesive_energy_eV_per_atom": 1.91, "band_gap_eV": 0.0, "states_at_fermi_level_per_eV_per_atom": 0.56, "unenhanced_sommerfeld_coefficient_mJ_per_K2_per_mol_of_atoms": 1.32, "density_g_per_cm3": 5.25, "volume_Å3_per_atom": 29.77, "magnetic_order": "none", "dimensions_of_bonding": 3, "is_polar": false, "nearest_neighbours_Å": {"Zn–Zn": 2.51, "Ba–Zn": 3.47}, "neighbours": {"Ba": "10 Zn at 3.47 to 4.08 Å and 5 Ba (1 at 3.69 and 4 at 4.17 Å)", "Zn1": "4 Zn at 2.58 Å and 8 Ba (4 at 3.65 and 4 at 4.08 Å)", "Zn2": "3 Zn (1 at 2.51 and 2 at 2.58 Å) and 6 Ba (4 at 3.47 and 2 at 3.63 Å)"}, "lowest_mixture_of_other_formulas": [{"formula": "BaZn5", "space_group": "Cmcm", "share_of_atoms": 0.533, "formation_energy_eV_per_atom": -0.26, "structure_is_from": "the Materials Project"}, {"formula": "Ba2Zn", "space_group": "I4/mmm", "share_of_atoms": 0.467, "formation_energy_eV_per_atom": -0.149, "structure_is_from": "the Materials Project"}], "energy_above_that_mixture_meV_per_atom": -7}, "notes_on_the_results": {"notes": ["The relaxed crystal is itself among the listed phases, one from Alexandria.", "No lower state came from starting with parallel or opposed spins."]}, "run_times": {"relaxation_and_ground_state": ["The learned potential PET-MAD, first guess at the structure, which DFT may not use (5 atoms): 13 s on 4 vCPUs (AMD EPYC).", "r²SCAN single point, 4 runs (5 atoms): from 8 s (240 k-points, light settings) to 19 s (648 k-points) on 4 vCPUs, summing to 53 s.", "r²SCAN relaxation (5 atoms, 240 k-points, 7 steps): 20 s on 4 vCPUs (AMD EPYC).", "r²SCAN relaxation (5 atoms, 648 k-points, 5 steps): 10 s on 16 vCPUs (AMD EPYC).", "r²SCAN single point, 6 runs (light settings): from 8 s (5 atoms, 256 k-points) to 16 s (10 atoms, 120 k-points, spin-polarised) on 4 vCPUs (AMD EPYC), summing to 75 s.", "r²SCAN single point, 2 runs (10 atoms, spin-polarised, light settings): 10 s (120 k-points) and 10 s (128 k-points) on 16 vCPUs (AMD EPYC).", "r²SCAN single point with band energies (5 atoms, 300 k-points, bands at 249 k-points): 17 s on 4 vCPUs (AMD EPYC).", "Together these used 20 vCPU-minutes."]}}